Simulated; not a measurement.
{"formula": "ScSe2", "space_group": "C2/m", "property": "band gap under pressure", "method": {"name": "r²SCAN, from cells of slightly less and more volume with the shape and atoms relaxed, at 0 K", "program": "dft", "known_error": "In our tests of r²SCAN on nine mostly stiff crystals without moments, the gap's dE/d ln V was on average 1.0 eV from the measured one and its dE/dP 7 meV per GPa, though a soft crystal's error per GPa can be many times that."}, "notes": ["The remaining notes are on the crystal's structure and ground state.", "The gap in r²SCAN is typically 20 to 30% too narrow, by our tests."], "caution": "Some of these results are doubtful; see the notes after them.", "structure": {"cell": {"a": 9.176, "b": 4.151, "c": 7.324, "beta": 95.02}, "sites": [["Sc", "4i", 0.1823, 0, 0.2171], ["Se", "4i", 0.1299, 0, 0.8503], ["Se", "4i", 0.3815, 0, 0.548]], "relaxed_in": "r²SCAN", "starting_structure": "a calculated one from the Alexandria database"}, "values": {"gap_slope_with_pressure_meV_per_GPa": -5.7, "gap_slope_with_log_volume_eV": 0.38, "least_direct_gap_slope_with_log_volume_eV": 0.27, "hydrostatic_bulk_modulus_GPa": 66.3}, "ground_state": {"method": "r²SCAN", "program": "dft", "energy_above_hull_meV_per_atom": 98, "band_gap_eV": 1.38, "magnetic_order": "none"}, "notes_on_the_results": {"notes": ["With 2% less and more volume (steps of 0.02 in ln V), and the shape and atoms relaxed, the pressure changes by +1.37 and −1.28 GPa, which is a bulk modulus of 66.3 GPa. Each 1% of volume changes a by 0.22%, b by 0.55% and c by 0.22%, and the angles too.", "The r²SCAN gap changes by −9 meV when squeezed and by +6 meV when stretched, so dE/d ln V is 0.38 eV and dE/dP is −5.7 meV per GPa.", "The least direct gap changes by −8 meV when squeezed and by +3 meV when stretched, so its dE/d ln V is 0.27 eV and its dE/dP is −4.1 meV per GPa. The two sides differ, so that slope is rough.", "A slope of under 1 eV in the volume is within the method's error, so even its sign is unsure.", "The remaining notes are on the crystal's structure and ground state.", "Another structure of this formula, one from Alexandria in space group C2/m too but with its atoms arranged differently, lies 40 meV per atom below the crystal."]}, "run_times": {"this_property": ["r²SCAN relaxation in a fixed cell, 7 runs (6 atoms, 288 k-points): from 10 s (2 steps) to 20 s (5 steps) on 16 vCPUs (AMD EPYC), summing to 94 s.", "r²SCAN single point with band energies, 3 runs (6 atoms, 72 k-points): from 8 s (bands at 46 k-points) to 12 s (bands at 67 k-points) on 4 vCPUs (AMD EPYC), summing to 30 s.", "Together these used 27 vCPU-minutes."]}}